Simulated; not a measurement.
{"formula": "KSH", "space_group": "P2_1/m", "property": "large polarons", "method": {"name": "r²SCAN, by Fröhlich's model and Feynman's solution of it, from the band masses, the Born charges and the vibrations at Γ", "program": "dft", "known_error": "In our tests on six simple semiconductors and halides, the electrons' coupling lay within 20% of the value that follows from measurements in five (listed by Devreese, arXiv:cond-mat/0004497) and was half of it in CuCl (whose measured phonon we took from memory), and holes, edges of d or f bands and compounds of Pb, Bi or Po weren't tested."}, "notes": ["Masses are in electron masses, at the polar phonons' energy from each band edge, and α is the Fröhlich coupling. The model leaves out short-range forces, which can trap a carrier whatever its α.", "The remaining notes are on the crystal's structure and ground state.", "The gap in r²SCAN is typically 20 to 30% too narrow, by our tests."], "caution": "Some of these results are doubtful; see the notes after them.", "structure": {"cell": {"a": 4.363, "b": 4.921, "c": 6.588, "beta": 100.96}, "sites": [["K", "2e", 0.2351, 0.25, 0.2622], ["H", "2e", 0.5276, 0.25, 0.8962], ["S", "2e", 0.2578, 0.25, 0.7578]], "relaxed_in": "r²SCAN", "starting_structure": "a calculated one from the Materials Project"}, "values": {"electron_frohlich_coupling": 3.05, "electron_polaron_binding_meV": 77, "electron_polaron_mass_m_e": 0.8, "hole_frohlich_coupling": 5.61, "hole_polaron_binding_meV": null, "hole_polaron_mass_m_e": null, "mean_longitudinal_polar_phonon_meV": 24}, "ground_state": {"method": "r²SCAN", "program": "dft", "energy_above_hull_meV_per_atom": 0, "magnetic_order": "none"}, "notes_on_the_results": {"notes": ["ε∞ is 2.71 and ε₀ is 5.77, and 1/ε∞ − 1/ε₀, as a mean over directions, is 0.196. The longitudinal polar modes that screen most lie at about 24 meV.", "Electrons, at Γ: the conductivity mass is 0.42, and α uses ⟨√m⟩² = 0.43. Summed over the polar modes, α is 3.05, and with a mean phonon of 24 meV the length √(ħ/2mω) is 19.3 Å. The polaron is bound by 76.8 meV, and its mass is 0.80.", "Holes, at Γ: the conductivity mass is 1.3, and α uses ⟨√m⟩² = 1.4, over 2 bands. Summed over the polar modes, α is 5.61, and with a mean phonon of 24 meV the length √(ħ/2mω) is 10.4 Å. The polaron is bound by 150 meV, and its mass is 18. With the band's anisotropy, the coupling is taken to add to the polaron's mass as α = 6.96 would in a round band. The bands' mixing, which is left out, would make the polaron heavier. By direction and band, the masses run from about 0.51 to 3.4 or more, so one mass stands for them only roughly. The polaron's binding and mass count as no value, since so strongly coupled a carrier may well trap itself and hop, which a large polaron's model doesn't describe."]}, "run_times": {"this_property": ["r²SCAN DFPT Γ-point phonons, permittivity and Born charges with their ground state (6 atoms, 72 k-points, further k-points of its own for the field's response): 10 s on 16 vCPUs (AMD EPYC).", "r²SCAN single point with band energies, 2 runs (6 atoms, 72 k-points): 6 s (bands at 6 k-points) and 8 s (bands at 105 k-points) on 4 vCPUs (AMD EPYC).", "Together these used 3.6 vCPU-minutes."]}}